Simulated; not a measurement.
{"formula": "Sc9Mg5Ni4", "space_group": "P4/mmm", "property": "relaxed structure and formation energy", "method": {"name": "r²SCAN", "program": "dft", "known_error": "On alloys and other crystals with few anions or none in our tests, it missed measured formation enthalpies by 0.05 eV per atom and volumes by 1.5% on average. Its competing phases and elements may have used any of our builds. Put on one zero, their energies agreed within 0.13 meV per atom in nine of ten, but about one magnetic run in fifty ended in another state."}, "notes": ["A learned potential took the relaxation's first steps, and DFT finished it. No distortion of lower symmetry was looked for, except any that an order of spins or orbitals brings, so the crystal may be unstable against one.", "The hull is built from a list of measured and predicted phases of these elements, in the same method. Most of those were relaxed by a learned potential and then loosely by DFT, which in a few left the potential's cell as it was.", "In our tests the cohesive energies of 22 transition metals missed by 0.4 eV per atom on average, and a compound carries its elements' errors in proportion.", "The states at the Fermi level are averaged over about 0.1 eV.", "A label such as Sc1 counts that element's sites, in the structure's order.", "The formation energy is relative to hcp Sc (ferromagnetic in r²SCAN, unlike the real metal; the moments lower that metal by about 40 meV per Sc atom), hcp Mg and ferromagnetic fcc Ni.", "Our list of phases has no other structure of this formula, so none was compared."], "values": {"formation_energy_eV_per_atom": -0.255, "energy_above_hull_meV_per_atom": 0, "cohesive_energy_eV_per_atom": 3.78, "band_gap_eV": 0.0, "states_at_fermi_level_per_eV_per_atom": 0.76, "unenhanced_sommerfeld_coefficient_mJ_per_K2_per_mol_of_atoms": 1.8, "density_g_per_cm3": 3.49, "volume_Å3_per_atom": 20.14, "magnetic_order": "none", "dimensions_of_bonding": 3, "is_polar": false, "nearest_neighbours_Å": {"Sc–Ni": 2.55, "Mg–Mg": 2.99, "Sc–Mg": 3.11}, "neighbours": {"Sc1": "4 Ni at 2.79 Å and 10 Sc (8 at 3.25 and 2 at 3.37 Å)", "Sc2": "2 Ni at 2.55 Å (83° apart), 6 Mg (4 at 3.11 and 2 at 3.13 Å) and 4 Sc (2 at 3.36 and 2 at 3.37 Å)", "Sc3": "4 Ni at 2.72 Å, 6 Sc (2 at 3.25, 2 at 3.36 and 2 at 3.37 Å) and 4 Mg at 3.30 Å", "Mg1": "8 Sc at 3.13 Å and 2 Mg at 3.37 Å", "Mg2": "3 Mg (1 at 2.99 and 2 at 3.37 Å), 8 Sc (4 at 3.11 and 4 at 3.30 Å) and 2 Ni at 3.25 Å", "Ni": "7 Sc (2 at 2.55, 4 at 2.72 and 1 at 2.79 Å) and 2 Mg at 3.25 Å"}, "shortest_distances_of_other_pairs_Å": {"Ni–Ni": 3.37}, "lowest_mixture_of_other_formulas": [{"formula": "Sc2Mg2Ni", "space_group": "I4/mmm", "share_of_atoms": 0.556, "formation_energy_eV_per_atom": -0.223, "structure_is_from": "Alexandria"}, {"formula": "Sc2Ni", "space_group": "Pnma", "share_of_atoms": 0.333, "formation_energy_eV_per_atom": -0.337, "structure_is_by_analogy": true}, {"formula": "ScMg", "space_group": "Pm-3m", "share_of_atoms": 0.111, "formation_energy_eV_per_atom": -0.039, "structure_is_from": "the Materials Project"}], "energy_above_that_mixture_meV_per_atom": -14}, "structure": {"cell": {"a": 10.369, "c": 3.372}, "sites": [["Sc", "1a", 0, 0, 0], ["Sc", "4k", 0.3202, 0.3202, 0.5], ["Sc", "4m", 0.2678, 0, 0.5], ["Mg", "1c", 0.5, 0.5, 0], ["Mg", "4n", 0.1442, 0.5, 0], ["Ni", "4j", 0.19, 0.19, 0]], "relaxed_in": "r²SCAN", "before_relaxation": {"source": "a guess, made by putting other elements into another crystal's structure, and relaxing or resizing it with learned potentials", "space_group": "P4/mmm", "cell": {"a": 10.365, "c": 3.39}, "sites": [["Sc", "1a", 0, 0, 0], ["Sc", "4k", 0.3184, 0.3184, 0.5], ["Sc", "4m", 0.2708, 0, 0.5], ["Mg", "1c", 0.5, 0.5, 0], ["Mg", "4n", 0.1449, 0.5, 0], ["Ni", "4j", 0.1866, 0.1866, 0]]}}, "notes_on_the_results": {"notes": ["The relaxed crystal is itself among the listed phases, one built by analogy with a form of Tb₉Mg₅Ni₄.", "No lower state came from starting with parallel spins."]}, "run_times": {"relaxation_and_ground_state": ["The learned potential PET-OMat, first guess at the structure, which DFT may not use (18 atoms): 10 s on 4 vCPUs (AMD EPYC).", "r²SCAN single point, 2 runs (18 atoms): 16 s (108 k-points, light settings) and 33 s (32 k-points, spin-polarised) on 4 vCPUs (AMD EPYC).", "r²SCAN single point, 3 runs (18 atoms): from 12 s (108 k-points, spin-polarised, light settings) to 34 s (256 k-points) on 16 vCPUs, summing to 60 s.", "r²SCAN relaxation (18 atoms, 108 k-points, 5 steps): 13 s on 16 vCPUs (AMD EPYC).", "r²SCAN single point with band energies (18 atoms, 126 k-points, bands at 96 k-points): 18 s on 16 vCPUs (AMD EPYC).", "Together these used 28 vCPU-minutes."]}}